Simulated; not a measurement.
{"material": "amorphous Si₄₈Se₅₂", "nominal_atomic_percent": {"Se": 52.0, "Si": 48.0}, "how_its_cells_were_made": "A learned potential (a NEP) cooled 6 melts of about 100 atoms (starting temperature 1200 K) at 0.7 K/ps, under 0.3 GPa, and another, PET-MAD, annealed them. VASP, in r²SCAN+rVV10 without spin, then relaxed each glass's atoms and volume at 0 K. The melts were cooled under a load, which was chosen to bring six trial glasses near their measured densities. So fast a quench leaves more disorder than a real glass has, and the composition may really crystallise or unmix.", "cell": "Number 1 of 6. One cell's values scatter about the glass's.", "atoms_in_the_cell": {"Se": 52, "Si": 48}, "structure": {"method": "A learned potential's quench, last relaxed in r²SCAN+rVV10 by our DFT code.", "cubic_cell_side_angstrom": 14.295, "positions_angstrom": {"Se": [[5.78, 4.1, 11.29], [13.22, 11.79, 1.11], [7.68, 11.34, 10.88], [11.65, 9.64, 4.97], [9.51, 12.2, 6.95], [3.97, 2.23, 7.63], [5.24, 5.84, 1.27], [13.88, 11.67, 9.33], [8.15, 4.78, 13.94], [10.78, 9.45, 9.17], [7.87, 12.35, 14.29], [10.13, 5.47, 6.37], [9.03, 0.4, 9.84], [7.07, 9.22, 6.22], [11.78, 2.98, 8.56], [12.74, 0.62, 10.87], [13.36, 0.04, 7.02], [4.0, 12.94, 0.85], [5.21, 14.08, 9.97], [13.36, 2.84, 14.2], [2.19, 9.72, 6.22], [3.49, 6.22, 9.26], [2.74, 1.65, 4.08], [4.85, 9.52, 1.55], [9.66, 1.56, 6.34], [9.39, 7.16, 3.34], [14.28, 8.66, 10.89], [4.98, 7.66, 12.54], [4.82, 9.73, 9.38], [1.79, 14.14, 12.23], [2.53, 10.41, 12.98], [9.82, 1.38, 13.49], [3.4, 2.07, 0.09], [1.63, 5.03, 2.05], [12.85, 2.87, 4.79], [2.61, 5.07, 12.66], [4.63, 12.34, 4.51], [1.66, 10.46, 2.61], [9.93, 7.59, 12.28], [0.66, 0.17, 1.66], [13.4, 6.23, 13.44], [8.13, 3.77, 3.33], [6.31, 5.8, 5.38], [5.95, 1.03, 2.39], [13.09, 6.39, 4.26], [2.63, 12.9, 7.62], [2.51, 6.06, 5.77], [11.37, 13.26, 4.12], [8.33, 11.03, 3.63], [7.25, 7.27, 9.53], [11.02, 4.12, 11.52], [7.83, 3.52, 8.66]], "Si": [[13.2, 0.57, 0.19], [3.09, 8.64, 2.78], [7.29, 13.23, 9.59], [4.02, 2.3, 2.26], [4.28, 4.86, 4.87], [12.04, 8.51, 1.23], [11.18, 10.63, 12.4], [12.56, 13.5, 9.07], [10.26, 4.92, 0.56], [0.34, 9.69, 12.93], [4.47, 14.28, 7.75], [9.81, 3.6, 7.57], [8.06, 12.84, 2.22], [9.97, 11.22, 10.48], [3.82, 11.35, 6.4], [5.78, 10.64, 7.49], [10.14, 12.16, 14.25], [3.41, 8.1, 5.12], [3.85, 4.62, 2.57], [10.01, 4.98, 2.88], [1.95, 7.2, 1.31], [11.19, 3.19, 13.62], [2.36, 0.06, 0.13], [11.26, 6.88, 14.02], [12.04, 1.82, 6.64], [7.55, 5.15, 10.29], [3.09, 10.85, 0.86], [11.24, 10.7, 1.4], [13.85, 13.74, 12.5], [7.29, 12.46, 7.41], [9.85, 0.03, 2.76], [11.55, 4.78, 4.65], [4.42, 2.56, 5.42], [10.61, 11.15, 3.58], [10.28, 12.98, 9.01], [5.91, 13.64, 5.94], [5.15, 7.6, 8.6], [3.63, 6.59, 14.07], [11.57, 7.93, 3.45], [10.94, 0.03, 0.67], [9.18, 5.42, 12.0], [12.53, 10.11, 10.5], [14.21, 8.05, 0.33], [4.29, 5.84, 11.36], [8.66, 1.7, 4.13], [5.41, 7.69, 6.26], [6.36, 1.27, 4.65], [13.2, 11.56, 13.06]]}}, "density": {"method": "The volume that VASP's r²SCAN+rVV10 gave after the learned potential's quench.", "known_error": "It was about 4% under the measured density in 32 chalcogenide glasses and films.", "g_per_cm3": 3.1}, "thermal_conductivity": {"method": "Calculated by the harmonic theory of Allen and Feldman, in r²SCAN+rVV10 without spin, by our plane-wave PAW DFT code. That relaxed the cell's atoms again at its volume, to 0.003 eV/Å, and found its force constants by perturbation theory, at 300 eV and Γ. They were interpolated to 4×4×4 wavevectors, with the long-ranged forces of the Born charges. A mode's diffusivity sums its couplings to the others by the heat flux, and we gave that sum's delta function a Gaussian's standard deviation of 0.58 meV, which is four spacings of the lower half of the modes. The modes have Bose–Einstein statistics, and the structure is frozen at every temperature. Anharmonicity, the long free paths of sound waves, any electrons' heat and a film's interfaces are left out.", "known_error": "It usually reads low, and it failed its check on changes. For about 35 chalcogenide glasses and films at room temperature, it gave a median of about 0.75 of the measured value, and 0.6 to 1.15 for eight in ten. Most bulk selenides read about 0.7, as did Ge₂Sb₂Te₅, the best-measured film, while one laboratory's films and two Te-rich glasses mostly read high. It followed the changes among bulk Ge–Ga–Se glasses, but among like tellurides it did worse than assuming none. Other temperatures are unchecked, and many such glasses soften or crystallise below 600 K.", "at_300_k_w_per_m_k": 0.182, "along_x_y_and_z_at_300_k_w_per_m_k": [0.131, 0.224, 0.191], "by_temperature_w_per_m_k": {"100 K": 0.141, "150 K": 0.16, "200 K": 0.171, "250 K": 0.178, "300 K": 0.182, "400 K": 0.187, "500 K": 0.19, "600 K": 0.191}}, "dielectric_response": {"method": "Perturbation theory in r²SCAN+rVV10 by our DFT code, on one shifted k-point, with the ions' part from the harmonic modes at Γ. One soft mode can dominate that part in a cell.", "known_error": "These weren't checked against measurements, and defect levels in a quenched cell's gap can inflate them. In 99 chalcogenide cells the electronic constant was a median 6% above that of a method in VASP, and the static one 9%.", "electronic_dielectric_constant": 6.03, "static_dielectric_constant": 7.91, "mean_born_charges_e": {"Se": -1.22, "Si": 1.33}}, "run_times": ["r²SCAN+rVV10 relaxation, perturbation theory with a field and Allen–Feldman sums in our DFT code (100 atoms): 616 s on 16 vCPUs (AMD EPYC)."]}